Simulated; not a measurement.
{"formula": "TcAlGe", "space_group": "I4mm", "property": "effective masses", "method": {"name": "r²SCAN without spin–orbit coupling or phonons, as the bare bands' conductivity masses, averaged over each edge's carriers at 300 K", "program": "The DFT code and BoltzTraP2 26.3.1"}, "notes": ["A carrier's mass is the harmonic mean over directions.", "The distance to the next band is the least at one k-point, among the states within 0.1 eV of the edge.", "Values are capped at 50 mₑ. A heavier mass is only rough, and the interpolation's noise can make it far too light.", "Coordinates of k are in the reciprocal axes of the conventional cell.", "The remaining notes are on the crystal's structure and ground state.", "In an intermetallic compound, boride, carbide or silicide of a transition metal, the gap in r²SCAN can be too wide as well as too narrow."], "caution": "Some of these results are doubtful; see the notes after them.", "values": {"electron_mass_mₑ": 0.48, "electron_masses_by_direction_mₑ": {"in the ab plane": 0.59, "along c": 0.35}, "electron_density_of_states_mass_mₑ": 1.2, "effective_density_of_conduction_states_at_300_K_per_cm3": 3.5e+19, "conduction_bottom_at": "near k = (0.21, 0, 1)", "distance_to_the_next_conduction_band_eV": 1.83, "hole_mass_mₑ": 0.56, "hole_masses_by_direction_mₑ": {"in the ab plane": 0.37, "along c": "over 50"}, "hole_density_of_states_mass_mₑ": 1.7, "effective_density_of_valence_states_at_300_K_per_cm3": 5.4e+19, "valence_top_at": "zone-boundary point k = (0, 0, 1)", "distance_to_the_next_valence_band_eV": 0.77}, "structure": {"cell": {"a": 3.22, "c": 8.164}, "sites": [["Tc", "2a", 0, 0, 0], ["Al", "2a", 0, 0, 0.3323], ["Ge", "2a", 0, 0, 0.657]], "relaxed_in": "r²SCAN", "starting_structure": "a calculated one, made by putting other elements into a structure from the Materials Project or the Crystallography Open Database and relaxing it with the learned potential PET-OMat"}, "ground_state": {"method": "r²SCAN", "program": "dft", "energy_above_hull_meV_per_atom": 0, "magnetic_order": "none"}, "notes_on_the_results": {"notes": ["Holes, whose edge lies at the zone-boundary point k = (0, 0, 1): 0.37 mₑ in the ab plane and 89 along c, with a harmonic mean of 0.56. Their density-of-states mass, with all bands and valleys, is 1.66 mₑ. At the edge's own wavevector, the next band lies 0.87 eV lower. Among the states within 0.1 eV of the edge, that vertical distance falls to about 0.77 eV.", "The gap of these bands, 0.47 eV, is well under HSE06's with spin–orbit coupling, 0.96, so their edges may be other states than the real ones, or have other shapes."], "on_the_method": {"known_error": "These bands' gap is far from HSE06's, which our tests don't cover, and a light band's mass can then be off by a factor of two or more."}}, "run_times": {"this_property": ["r²SCAN single point with band energies, 6 runs (3 atoms, 512 k-points): from 4 s (bands at 1 k-point) to 8 s (bands at 320 k-points) on 4 vCPUs (AMD EPYC), summing to 35 s.", "BoltzTraP2, band interpolation and Boltzmann transport (3 atoms, 2 bands, 574 irreducible k-points): 8 s on 4 vCPUs (Intel Xeon).", "Together these used 2.9 vCPU-minutes."]}}